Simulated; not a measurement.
{"formula": "Cu2HgSiTe4", "space_group": "I-42m", "property": "point defect", "of": {"defect": "interstitial H"}, "method": {"name": "r²SCAN+rVV10 supercell at one k-point, searched from several starting structures in PBEsol, corrected for its size, and set against HSE06's band edges, with the energies of the states that are stable or nearly so from a larger supercell of 128 atoms", "program": "VASP 6.6.1, with our DFT code for the band edges and the permittivity, and pydefect 0.10.1 for the correction", "known_error": "Hydrogen's levels were 0.07 eV from measured ones on average in eight semiconductors; formation energies were 0.5 eV off for Schottky and Frenkel pairs, nearly all in halides, and a like calculation of neutral oxygen vacancies was 0.8 eV off; those tests had no larger supercell."}, "notes": ["H₂ is taken as no richer than at 1000 K and 1 bar, and all else is at 0 K.", "Only its likeliest places were calculated, so a lower one may have been missed. Only the nearest neighbours are listed, so longer bonds may be left out.", "The remaining notes are on the crystal's structure and ground state.", "The ground state's two gaps alone don't show whether spin–orbit coupling has inverted the bands.", "r²SCAN+rVV10 puts Cu's and Ag's filled d levels too high, so such a compound's gap is typically 0.6 to 1.1 eV too narrow, and can close.", "With spin–orbit coupling a gap in r²SCAN+rVV10 is usually too narrow, unless the bands are inverted, so it needn't be nearer the real one than the gap without."], "caution": "Some of these results are doubtful; see the notes after them.", "structure": {"cell": {"a": 6.116, "c": 11.78}, "sites": [["Cu", "4d", 0, 0.5, 0.25], ["Hg", "2a", 0, 0, 0], ["Si", "2b", 0, 0, 0.5], ["Te", "8i", 0.2295, 0.2295, 0.3646]], "relaxed_in": "r²SCAN+rVV10", "starting_structure": "a calculated one from the Materials Project"}, "values": {"host_band_gap_eV": 0.84, "stable_charges": [1, -1], "transition_levels": [{"charges": "+1/-1", "above_valence_band_eV": 0.4, "below_conduction_band_eV": 0.44}], "formation_energy_with_fermi_level_at_valence_band_top_eV": {"+1": 1.35, "-1": 2.16}, "formation_energy_with_fermi_level_in_mid_gap_eV": 1.74, "growth_for_these_energies": {"favours_the_defect": "most", "chemical_potentials_from_elements_at_0_K_eV": {"H": -0.71}, "in_equilibrium_with": ["H₂ gas at 1000 K and 1 bar"]}}, "ground_state": {"method": "r²SCAN+rVV10", "program": "our DFT code", "energy_above_hull_meV_per_atom": 0, "magnetic_order": "none"}, "notes_on_the_results": {"notes": ["Charges from +1 to −1 were calculated, in a supercell of 48 atoms whose images lie 11.3 Å apart. There, at one mean-value k-point, away from Γ, VASP relaxed 16 defect structures with PBEsol, and then, with r²SCAN+rVV10, the best at each charge that the defect held. A relaxation stops, often at its first step in the second functional, once it is predicted to gain under 4 meV more in the first or 8 meV in the second, and that gain is counted. One that runs out of steps may have up to 50 meV left. The size correction (after Kumagai and Oba) uses a static permittivity of 13.5 to 16.0 by axis, from our DFT code's perturbation theory with r²SCAN. That functional gives this crystal a direct gap of only 0.36 eV, so the permittivity is a rough one, from a coarse k-mesh that avoids the points of high symmetry.", "Aligned by the mean electrostatic potential, HSE06's valence-band top lies 0.41 eV below r²SCAN+rVV10's, and its conduction-band bottom 0.14 eV above r²SCAN+rVV10's, whose gap is 0.30 eV with the supercell's settings. These values leave out spin–orbit coupling, which narrows the ground state's gap by 0.16 eV. Unless it is said below, a deep level stays put while those edges move, so its depth changes by that edge's shift.", "With r²SCAN+rVV10, VASP also relaxed the states that are stable or nearly so in a larger supercell, of 128 atoms whose images lie 17.0 Å apart, and corrected them likewise. That changed their energies by −0.01 eV at +1 and +0.09 eV at −1. The results include those changes, while the structures and any other state's energy are the first cell's. Counting from the valence-band top, the first cell alone gave (+1/−1) at 0.35 eV.", "The level (+1/−1) takes more than one electron at once (negative U), and there the charge 0 lies 0.38 eV higher by a hydrogen-like estimate.", "At a charge of +1, it has 1 Cu at 1.72 Å and 1 Te at 1.77 Å. At a charge of −1, it has 1 Si at 1.51 Å, and one Si atom has moved 0.8 Å towards it."]}, "run_times": {"this_property": ["Our DFT code, r²SCAN single point, 2 runs (8 atoms): 7 s (75 k-points) and 16 s (200 k-points) on 4 vCPUs (AMD EPYC).", "Our DFT code, r²SCAN single point with band energies, 4 runs (8 atoms, 5×5×5 k-mesh): from 11 s (bands at 3 k-points) to 19 s (bands at 70 k-points) on 4 vCPUs (AMD EPYC), summing to 55 s.", "Our DFT code, HSE06 single point with band energies (8 atoms, 75 k-points, bands at 2 k-points): 59 s on 16 vCPUs (AMD EPYC).", "Our DFT code, HSE06 single point (8 atoms, 75 k-points): 40 s on 16 vCPUs (AMD EPYC).", "Our DFT code, r²SCAN DFPT permittivity and Born charges with their ground state (8 atoms, 75 k-points): 3.9 min on 16 vCPUs (AMD EPYC).", "Our DFT code, r²SCAN DFPT Γ-point phonons with their ground state (8 atoms, 75 k-points): 12 min on 16 vCPUs (AMD EPYC).", "pydefect, finite-size charge corrections, 18 runs: 2 to 4 s each on 4 vCPUs (AMD EPYC), summing to 55 s.", "Its runs, timed or not, include those on the perfect crystal, and any on an element, but not those behind its hull of competing phases."]}}